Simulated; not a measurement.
{"formula": "Cu3GaCr8Se16", "space_group": "R3m", "property": "magnetic moments under pressure", "method": {"name": "r²SCAN, from cells of slightly less and more volume with the shape and atoms relaxed, at 0 K", "program": "dft", "known_error": "In our tests of r²SCAN on three strongly magnetic metals, the net moment's fall with pressure was within 12% of the measured one in two of them, but three times too small in YFe₂, and in 29 crystals whose d ln m/d ln V was 1 or more, another meta-GGA found no magnetic order in half, and typically differed by a factor of two in the rest."}, "notes": ["The remaining notes are on the crystal's structure and ground state.", "Without a U, r²SCAN can turn an insulating sulfide or selenide with moments into a metal, as r²SCAN did GaV₄S₈ in our tests, though most such metals had no gap in HSE06 either.", "r²SCAN can give a metal moments that are too large, or that the real one lacks, and can choose the wrong order."], "values": {"log_moment_slope_with_log_volume": 0.56, "hydrostatic_bulk_modulus_GPa": 79.5}, "structure": {"cell": {"a": 7.384, "c": 36.103}, "sites": [["Cu", "3a", 0, 0, 0], ["Cu", "3a", 0, 0, 0.1251], ["Cu", "3a", 0, 0, 0.5003], ["Ga", "3a", 0, 0, 0.625], ["Cr", "3a", 0, 0, 0.3151], ["Cr", "3a", 0, 0, 0.8116], ["Cr", "9b", 0.1632, 0.8368, 0.8944], ["Cr", "9b", 0.1645, 0.8355, 0.3967], ["Se", "3a", 0, 0, 0.1914], ["Se", "3a", 0, 0, 0.4344], ["Se", "3a", 0, 0, 0.6922], ["Se", "3a", 0, 0, 0.9334], ["Se", "9b", 0.1545, 0.8455, 0.2693], ["Se", "9b", 0.1574, 0.8426, 0.7695], ["Se", "9b", 0.1761, 0.8239, 0.0227], ["Se", "9b", 0.1768, 0.8232, 0.5213]], "relaxed_in": "r²SCAN", "starting_structure": "a guess, made by putting other elements into another crystal's structure, and relaxing or resizing it with learned potentials"}, "ground_state": {"method": "r²SCAN", "program": "dft", "energy_above_hull_meV_per_atom": 2, "magnetic_order": "ferromagnetic"}, "notes_on_the_results": {"notes": ["With 2% less and more volume (steps of 0.02 in ln V), and the shape and atoms relaxed, in the same magnetic order, the pressure changes by +1.67 and −1.52 GPa, which is a bulk modulus of 79.5 GPa. Each 1% of volume changes a by 0.33% and c by 0.35%.", "The integral of the spin density's size, which is 1.05 μB per atom, changes by −1.10% when squeezed and by +1.12% when stretched, so d ln m/d ln V is 0.56. The net moment changes by −0.006 and +0.001 μB per formula unit."]}, "run_times": {"this_property": ["r²SCAN relaxation in a fixed cell, 5 runs (28 atoms, 196 k-points, spin-polarised): from 89 s (3 steps) to 5.1 min (4 steps) on 16 vCPUs, summing to 14 min."]}}